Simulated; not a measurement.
{"formula": "Y5AsSe4", "space_group": "Immm", "property": "Bader charges", "method": {"name": "r²SCAN, with Bader's analysis of the density", "program": "our DFT code", "known_error": "In our tests on over 100 crystals, our DFT code's and VASP's mean charges of an element differed by 0.01 e in the median, and by about 0.3 e at most, in perchlorates, where our DFT code's match a calculation with all the electrons."}, "notes": ["A Bader charge is not an oxidation state: in a salt it's usually smaller, and in an alloy it also counts how the atoms share the space.", "Our own script averages the atoms' charges, and gives any maximum of the density on a bond between two like atoms of a non-metal or metalloid to those atoms.", "Electrons between the atoms, as in an electride, count as an atom's unless the density has a maximum there."], "structure": {"cell": {"a": 4.084, "b": 5.768, "c": 20.413}, "sites": [["Y", "2a", 0, 0, 0], ["Y", "4i", 0, 0, 0.2008], ["Y", "4i", 0, 0, 0.4032], ["As", "2d", 0.5, 0, 0.5], ["Se", "4j", 0.5, 0, 0.1009], ["Se", "4j", 0.5, 0, 0.3007]], "relaxed_in": "r²SCAN", "starting_structure": "a calculated one from the Alexandria database"}, "values": {"mean_charges_e": {"Y": 1.72, "As": -2.01, "Se": -1.64}, "mean_basin_volumes_Å3": {"Y": 16.1, "As": 33.2, "Se": 31.7}}, "ground_state": {"method": "r²SCAN", "program": "our DFT code", "energy_above_hull_meV_per_atom": 7, "magnetic_order": "none"}, "run_times": {"this_property": ["Our DFT code, r²SCAN single point with Bader charges (10 atoms, 392 k-points): 36 s on 4 vCPUs (AMD EPYC)."]}}